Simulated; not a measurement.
{"formula": "TlGaSe2", "space_group": "C2/c", "property": "relaxed structure and ground state", "method": {"name": "r²SCAN-L", "program": "VASP 6.6.1", "in_general": "The crystal is relaxed with density functional theory in VASP, a plane-wave PAW code, using r²SCAN-L, a meta-GGA functional that takes the density's Laplacian in place of the orbitals' kinetic energy, with spin. DFT starts from a learned potential's guess (PET-MAD or PET-OMat) where that lies near the starting structure, and from the starting structure too where the guess goes far. A few collinear magnetic orders are tried wherever a moment survives, and the relaxation keeps the starting symmetry unless such an order lowers it. All this is at 0 K, for perfectly ordered crystals, without zero-point energy, spin–orbit coupling, a Hubbard U or long-range dispersion forces. VASP gives the energies, forces and stresses, and our own optimiser moves the atoms and the cell, with the stress corrected for the finite cutoff. With moments it converges badly in VASP at these settings. In our tests on 16 small magnets a tenth of its runs failed, and only four crystals had a result after four or more hours on 16 CPUs. Four elements that it doesn't take here converged in it to energies that seem too low by over 0.1 eV per atom, and a compound could do the same.", "caveats": ["Spin–orbit coupling, which is left out, may narrow this gap. In our tests on 202 insulators with thallium, pooled over methods from PBE and r²SCAN to hybrids and G₀W₀, it took 0.15 eV off the gap in the median, and up to 1.0.", "In our tests this functional took one or more elements, which it isn't run on, to energies that seem too low by over 0.1 eV per atom. A compound could do the same."]}, "values": {"volume_Å3_per_atom": 29.08, "density_g_per_cm3": 6.17, "formation_energy_eV_per_atom": -0.676, "band_gap_eV": 1.7, "least_direct_gap_eV": 1.7, "magnetic_order": "none"}, "structure": {"cell": {"a": 10.892, "b": 10.881, "c": 15.934, "beta": 99.77}, "sites": [["Tl", "8f", 0.0543, 0.2064, 0.3938], ["Tl", "8f", 0.2291, 0.4272, 0.1184], ["Ga", "8f", 0.1016, 0.1891, 0.6647], ["Ga", "8f", 0.1453, 0.4365, 0.8379], ["Se", "4e", 0, 0.4297, 0.25], ["Se", "4e", 0, 0.9504, 0.25], ["Se", "8f", 0.0496, 0.307, 0.9316], ["Se", "8f", 0.2123, 0.0714, 0.5712], ["Se", "8f", 0.2401, 0.1876, 0.2481]], "relaxed_in": "r²SCAN-L", "starting_structure": "a measured one from the Crystallography Open Database", "before_relaxation": {"space_group": "C2/c", "cell": {"a": 10.779, "b": 10.776, "c": 15.663, "beta": 99.99}, "sites": [["Tl", "8f", 0.0353, 0.1891, 0.386], ["Tl", "8f", 0.2156, 0.4377, 0.1136], ["Ga", "8f", 0.1, 0.191, 0.662], ["Ga", "8f", 0.145, 0.438, 0.839], ["Se", "4e", 0, 0.426, 0.25], ["Se", "4e", 0, 0.946, 0.25], ["Se", "8f", 0.048, 0.312, 0.938], ["Se", "8f", 0.207, 0.062, 0.571], ["Se", "8f", 0.238, 0.19, 0.248]]}}, "measured": ["Measured at an unlisted temperature: a = 10.779 Å, b = 10.776 Å, c = 15.663 Å and β = 99.99° (Johnsen et al., Chemistry of Materials, 2011; COD 4000782). The relaxed volume is 3.9% larger. In the measured cell, the relaxed fractional coordinates put every atom within 0.29 Å of its measured place."], "notes_on_the_results": {"notes": ["Relaxed TlGaSe₂: space group C2/c, 32 atoms in the primitive cell, 29.08 Å³ per atom, 6.17 g/cm³", "Neighbours: Tl1 has 7 Se at 3.32 to 3.60 Å [1 more Se at 4.29 Å]. Tl2 has 7 Se at 3.32 to 3.69 Å [1 more Se at 4.17 Å]. Ga1 and Ga2 have 4 Se at 2.41 to 2.43 Å [GaSe₄ tetrahedron, angles 104 to 114°]. Se1, Se2 and Se5 have 2 Ga at 2.41 to 2.43 Å (103 to 106° apart) and 4 Tl at 3.32 to 3.60 Å. Se3 and Se4 have 2 Ga at 2.42 to 2.43 Å (104 to 107° apart) and 3 Tl at 3.36 to 3.69 Å. The shortest Ga–Ga distance is 3.79 Å, Tl–Ga 3.85 Å and Tl–Tl 3.87 Å.", "DFT ends in this structure both from the starting structure and from a learned potential's guess.", "Formation energy: −0.676 eV per atom, from hcp Tl (space group P6_3/mmc), α-Ga (space group Cmce) and trigonal Se (space group P3_121).", "Magnetism: no moments survive from a start with parallel spins.", "Band gap (r²SCAN-L): 1.70 eV, direct, at Γ. Spin–orbit coupling, which is left out, may narrow this gap. In our tests on 202 insulators with thallium, pooled over methods from PBE and r²SCAN to hybrids and G₀W₀, it took 0.15 eV off the gap in the median, and up to 1.0."]}, "run_times": {"this_calculation": ["The learned potential PET-MAD, first guess at the structure, which DFT may not use (32 atoms): 17 s on 4 vCPUs (Intel Xeon).", "VASP, r²SCAN-L single point, 2 runs (32 atoms, 9 k-points, spin-polarised, light settings): 7.2 to 9.8 min each on 16 vCPUs (AMD EPYC).", "The learned potential PET-OMat, finite-difference Hessian to precondition DFT's relaxation, 3 runs (32 atoms): 13 to 16 s each on 4 vCPUs (AMD EPYC), summing to 42 s.", "VASP, r²SCAN-L relaxation, 2 runs (32 atoms): 57 min (4 k-points, 11 steps) and 2.6 h (9 k-points, 14 steps) on 16 vCPUs (AMD EPYC).", "VASP, r²SCAN-L relaxation (32 atoms, 24 k-points, 3 steps): 34 min on 32 vCPUs (AMD EPYC).", "VASP, r²SCAN-L single point with band energies (32 atoms, 16 k-points, bands at 46 k-points): 29 min on 16 vCPUs (AMD EPYC).", "Together these used 87 vCPU-hours."]}}